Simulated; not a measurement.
{"formula": "Pt7Ag4", "space_group": "Cm", "property": "orbital make-up of the electronic states", "method": {"name": "r²SCAN, with Löwdin's projections of the states", "program": "our DFT code", "known_error": "In our tests on 61 crystals, our DFT code and VASP agreed within 0.05 eV on a centre and 1 point on a share nine times in ten, but another choice of orbitals often changes a share by 10 to 60% of itself, and typically moves a centre by 0.1 eV, or by 0.3 for an early metal's d and 0.7 for a metal's p."}, "notes": ["Our DFT code projects the states on free atoms' orbitals, made orthogonal by Löwdin's method, and our own script averages over energy, so counts and shares are approximate.", "A shell's centre is the mean energy of the middle 80% of its filled states, over all its element's atoms, and its marks are the means around their 10% and 90% points. Its count includes its share of the bonds, so a formally empty shell has one too.", "Energies are from the Fermi level, and states are counted down to −12 eV. A shell may have gaps between its marks, so its centre is a mean and needn't be a level. Weight in a distant band can pull a mark far out, and the centre too.", "Densities of states are of both spins, and are converged to about 5%, except beside narrow peaks and in dips. Those at the Fermi level are averaged over about 0.1 eV, so beside a steep edge they take in its tail.", "The rest of the states lies in shells that aren't named, such as most elements' outer s, or in no orbital, as between the atoms. Most metals' empty p shells aren't projected on, so their neighbours' counts and shares take in part of that weight.", "These states are calculated without spin–orbit coupling, which would split Pt 5d."], "values": {"filled_shells": {"Pt 5d": {"electrons_per_atom": 9.0, "centre_eV": -2.91, "lower_mark_eV": -5.6, "upper_mark_eV": -0.6}, "Ag 4d": {"electrons_per_atom": 9.8, "centre_eV": -4.36, "lower_mark_eV": -5.9, "upper_mark_eV": -2.2}}, "states_at_the_fermi_level_per_eV_per_atom": 0.86, "mean_states_per_eV_per_atom_in_ranges_from_the_fermi_level": {"−1.5 to 0 eV": 1.25, "−0.3 to 0 eV": 0.99, "0 to 0.3 eV": 0.64, "0 to 1.5 eV": 0.38}, "shares_at_the_fermi_level_percent": {"Pt 5d": 85, "Ag 4d": 5, "the rest": 10}, "states_at_the_fermi_level_per_eV_per_atom_of_its_element": {"Pt 5d": 1.16, "Ag 4d": 0.11}}, "structure": {"cell": {"a": 12.49, "b": 2.773, "c": 11.754, "beta": 120.92}, "sites": [["Pt", "2a", 0, 0, 0], ["Pt", "2a", 0.0703, 0, 0.6392], ["Pt", "2a", 0.1638, 0, 0.2713], ["Pt", "2a", 0.3496, 0, 0.5395], ["Pt", "2a", 0.4417, 0, 0.1738], ["Pt", "2a", 0.5305, 0, 0.8161], ["Pt", "2a", 0.7216, 0, 0.092], ["Ag", "2a", 0.264, 0, 0.9065], ["Ag", "2a", 0.6217, 0, 0.4559], ["Ag", "2a", 0.8008, 0, 0.7219], ["Ag", "2a", 0.8946, 0, 0.3591]], "relaxed_in": "r²SCAN", "starting_structure": "a calculated one from the Alexandria database"}, "ground_state": {"method": "r²SCAN", "program": "our DFT code", "energy_above_hull_meV_per_atom": 44, "magnetic_order": "none"}, "notes_on_the_results": {"notes": ["Within 1.5 eV of the Fermi level the density of states, per eV and atom and averaged over about 0.1 eV, is highest (1.44) at −1.10 eV. Within 1.5 eV of the Fermi level it is lowest (0.28) at +1.40 eV.", "The remaining notes are on the crystal's structure and ground state.", "Another structure of this formula, one from Alexandria in space group C2/m, lies 19 meV per atom below the crystal."]}, "run_times": {"this_property": ["Our DFT code, r²SCAN single point with density of states (11 atoms, 13×13×13 k-mesh, 24×24×24 k-mesh for the density of states): 22 min on 16 vCPUs (Intel Xeon)."]}}